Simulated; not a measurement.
{"formula": "Ti3V3Sn2", "space_group": "Pmm2", "property": "altermagnetism and spin splitting", "method": {"name": "r²SCAN", "program": "dft", "known_error": "Its classing of a given order agreed with a second analysis for all 137 antiferromagnets in our tests, so it is as sure as the calculated order and structure."}, "notes": ["These values belong to the calculated collinear order, which may well not be the real one, and another order would have others.", "The values leave out spin–orbit coupling.", "The remaining notes are on the crystal's structure and ground state.", "r²SCAN can give a metal moments that are too large, or that the real one lacks, and can choose the wrong order.", "r²SCAN's large moments on V made several metals' volumes over 5% too large in our tests."], "caution": "The crystal's structure or ground state is in some doubt; see the notes after the results.", "structure": {"cell": {"a": 5.14, "b": 5.111, "c": 5.159}, "sites": [["Ti", "1a", 0, 0, 0], ["Ti", "2h", 0.5, 0.2485, 0.2523], ["V", "1a", 0, 0, 0.5035], ["V", "2f", 0.2475, 0.5, 0.758], ["Sn", "1b", 0, 0.5, 0.2602], ["Sn", "1c", 0.5, 0, 0.7507]], "relaxed_in": "r²SCAN", "starting_structure": "a calculated one from the Open Quantum Materials Database"}, "values": {"is_altermagnet": false, "largest_spin_moment_within_a_sphere_μB": 1.77}, "ground_state": {"method": "r²SCAN", "program": "dft", "energy_above_hull_meV_per_atom": 91, "magnetic_order": "antiferromagnetic"}, "notes_on_the_results": {"notes": ["In the calculated order, spins are opposed in all of the V2–V2 pairs at 2.54 Å and in all at 2.60 Å. An element's sites are numbered as they come in the structure. The real crystal's pattern can be another.", "It isn't an altermagnet, since a translation takes one spin's atoms to the other's, which makes the two spins' bands the same at every k-point. None of the orders that were searched is one.", "The remaining notes are on the crystal's structure and ground state.", "In its magnetic order, a distortion strains the crystal by up to 1.7% and shifts atoms by up to 0.05 Å, which is averaged out in the structure that is given."]}}